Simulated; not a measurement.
{"step": "AlCl2F* → AlCl2* + F*", "face": "NiAl(100)", "about": "Part of a network of reactions for the thermal atomic layer deposition of NiAl on itself. The slab was cut from the crystal at rev-vdW-DF2's lattice (a = 2.881 Å), and is 8.6 Å thick, with its lowest 57% of atoms held and Al outermost. In rev-vdW-DF2 its surface energy is 26% above that of the lowest face that was tried, (110), at chemical potentials midway between those of the film's equilibria with its two neighbouring solids. In rev-vdW-DF2's tests of this slab with Cl, CO and an adatom, a finer k-mesh than the energies' moved an energy of adsorption by up to 0.02 eV (1.4%), a wider cell (where the site was the same) by 0.007 eV (0.4%), and more held layers by 0.03 eV (1.9%), where the percentages are of those energies' mean size.", "method": "Plane-wave PAW DFT in our DFT code. rev-vdW-DF2 made the structures and vibrations, from starts that learned potentials proposed, and r²SCAN+rVV10, optB88-vdW and RPBE are single points on those structures. optB88-vdW is close kin to rev-vdW-DF2, so their agreement shows little, and RPBE has no dispersion, so it binds large fragments too weakly. A star marks what is adsorbed. Each fragment is alone in its cell on a clean face, where a film that grows is crowded and rough. Energies are electronic, with no zero-point energy unless they say so. The slab is Al48Ni36, with its lowest 48 atoms held, in a cell of 1.00 nm² by 25 Å, with a dipole correction. Its k-mesh is 2×2 shifted for structures and 3×3 shifted for energies, which are extrapolated from a Gaussian smearing of 0.2 eV. Each energy had a search for lower electronic states. rev-vdW-DF2's also tested for a magnet, and the other methods have spin only where it found one. Wavenumbers are with the slab held still, so by the reduced mass the stretch of a bond to one of its atoms is too low, by up to about half where that atom is much the lighter. Reactants and products are each at their lowest found, and apart, from runs that aren't among those timed here. Free molecules and solids were relaxed in rev-vdW-DF2 too, in cells and meshes of their own, and each method has one cutoff for them and the slab. Atoms count as bonded within 1.22 times the sum of their covalent radii plus 0.1 Å, and hollows of different stacking aren't told apart.", "search": "The learned potential PET-MAD began 18 scans and 40 guesses with the bonds half made, and refined the lowest, which it also tried at 24 other places. Another learned potential climbed from 32 copies of the lowest tops. DFT tried 3 of the lowest paths, and a lower one may exist. Moves between sites and conformers are taken to be faster than the step. One calculator jumped between all these structures, which is the likely cause of any warning on its trajectory's energy.", "known_errors": ["Against 15 barriers of small molecules on Ru, Rh, Ir and NiAl, derived from measurements (three are those of functionals that match molecular beams, one of them RPBE), the mean absolute error was 0.41 eV (46% of the mean size) in rev-vdW-DF2, 0.50 (55%) in r²SCAN+rVV10, 0.35 (39%) in optB88-vdW and 0.16 (18%) in RPBE. On average rev-vdW-DF2 put the 7 from the gas 0.56 eV (77%) too low, the 5 splittings on the surface 0.29 eV (31%) too low and the 3 recombinations 0.28 eV (22%) too high. In rev-vdW-DF2, 29 differences between them of over 0.2 eV (0.87 on average) were 58% off, and 86% had the right sign. So rev-vdW-DF2 missed our pass mark (0.2 eV and 25%, with differences under 50% off and 85% right in sign). RPBE met it. Trends between faces are barely tested. No measured case had a halogen, a precursor or a large ligand, or was on Mo or a silicide.", "In all 26 whole reactions that were checked against tabulated enthalpies (of metal halides, carbonyls and RuO₄), all four methods put the way from the gaseous precursor to the film too far uphill, by a mean 1.6 to 1.9 eV a molecule (47% to 57% of the mean size). Their spread doesn't show this error, and how it's shared among the steps is unknown.", "A random 162 steps were searched again on PET-MAD alone, about three times as hard and from another seed. In rev-vdW-DF2 its top was over 0.1 eV lower (about 14% of a typical barrier) in 24, and that much higher in 11. Only 10 of the lower ones were converged saddles that lead to the products, and those were at most 0.5 eV lower.", "As a test of the program alone, VASP made r²SCAN+rVV10 single points on the same structures for 1099 steps of smaller fragments without spin. Its barriers differed from our DFT code's by a mean 0.004 eV (0.6% of their mean size), and by at most 0.03."], "outcome": "The top is a saddle that was converged on DFT's forces, with a negative curvature along its mode. DFT relaxations from its two sides gave the structures before and after it. Those could stop at 0.05 eV/Å, so either may be a shelf and no true minimum.", "top_above_the_reactants_eV": {"rev-vdW-DF2": 0.49, "r²SCAN+rVV10": 0.61, "optB88-vdW": 0.48, "RPBE": 0.41, "range": "0.20 eV, 40% of their mean size (0.13 eV without RPBE)"}, "top_above_the_free_molecule_eV": {"rev-vdW-DF2": -2.26, "r²SCAN+rVV10": -2.38, "optB88-vdW": -2.34, "RPBE": -1.57, "range": "0.81 eV, 38% of their mean size (0.12 eV without RPBE)", "signs": "agree"}, "reaction_energy_eV": {"rev-vdW-DF2": 0.13, "r²SCAN+rVV10": 0.21, "optB88-vdW": 0.14, "RPBE": 0.02, "range": "0.19 eV, 152% of their mean size (0.08 eV without RPBE)", "signs": "too near zero to tell"}, "rates": {"about": "By transition-state theory, at kT/h over the highest in free energy of the top and the two sides, with no tunnelling, diffusion or count of equivalent paths. Where two fragments meet, a constant is per site, and is to be multiplied by both coverages. The adsorbate's atoms vibrate harmonically on a rigid slab, with imaginary modes and those under 50 cm⁻¹ raised to that, which understates the entropy of what is loosely bound.", "°C": [200, 300, 400], "forward": {"rev-vdW-DF2_zero_point_change_to_the_top_eV": -0.02, "rev-vdW-DF2_prefactor_over_the_top_at_300_°C_per_s": "1.1e+13", "log10_rate_constant_per_s": {"rev-vdW-DF2": [8.0, 8.9, 9.6], "r²SCAN+rVV10": [6.8, 7.9, 8.7], "optB88-vdW": [8.1, 9.0, 9.6], "RPBE": [8.8, 9.6, 10.1], "range": [2.0, 1.7, 1.4], "range_without_RPBE": [1.3, 1.1, 0.9]}}, "backward": {"rev-vdW-DF2_zero_point_change_to_the_top_eV": -0.01, "rev-vdW-DF2_prefactor_over_the_top_at_300_°C_per_s": "2.5e+12", "log10_rate_constant_per_s": {"rev-vdW-DF2": [8.7, 9.3, 9.8], "r²SCAN+rVV10": [8.2, 8.9, 9.5], "optB88-vdW": [8.8, 9.4, 9.9], "RPBE": [8.2, 8.9, 9.5], "range": [0.6, 0.5, 0.4], "range_without_RPBE": [0.6, 0.5, 0.4]}}, "from_the_gas": {"about": "Of an ideal gas that is trapped at every collision, and then either leaves or takes this step, on 15 sites a nm².", "collisions_per_site_and_s_at_10_Pa": [7500.0, 6800.0, 6300.0], "log10_chance_per_collision": {"rev-vdW-DF2": [0.0, 0.0, 0.0], "r²SCAN+rVV10": [0.0, 0.0, 0.0], "optB88-vdW": [0.0, 0.0, 0.0], "RPBE": [0.0, 0.0, 0.0], "range": [0.0, 0.0, 0.0], "range_without_RPBE": [0.0, 0.0, 0.0]}}}, "in_rev-vdW-DF2": {"apart": {"AlCl2F*": "Al to 2 Al; Cl to 1 Al; F to 1 Al", "AlCl2*": "Al to 2 Al; Cl to 1 Al", "F*": "F to 1 Al"}, "along_the_path": {"before": {"eV_against_the_top_on_the_structures_mesh": -0.49, "parting_Al1–F4_Å": 1.87, "bonded": "Al to 2 Al; Cl to 1 Al; F to 1 Al"}, "top": {"eV_against_the_top_on_the_structures_mesh": 0.0, "parting_Al1–F4_Å": 3.11, "bonded": "Al to 1 Al; Cl to 1 Al; F to 1 Al"}, "after": {"eV_against_the_top_on_the_structures_mesh": -0.2, "parting_Al1–F4_Å": 4.33, "bonded": "Al to 2 Al; Cl to 1 Al; F to 1 Al"}}, "at_the_top": {"bonds_to_the_slab_Å": {"Al1–Al(s)": [2.5], "Cl2–Al(s)": [2.37], "F4–Al(s)": [1.71]}, "own_bonds_Å": {"Al1–Cl2": 2.33, "Al1–Cl3": 2.11}, "bader_charge_e": -1.64, "bader_charges_e": {"Al1": 0.96, "Cl2": -0.89, "Cl3": -0.8, "F4": -0.92}, "work_function_eV": {"clean": 4.22, "with_it": 4.88}, "largest_move_of_a_slab_atom_Å": 0.14, "wavenumbers_cm-1": "51i 50 56 82 99 105 112 173 193 313 533 541", "structure_Å": "Al1 0.00 0.00 2.39; Cl2 -1.78 1.51 2.39; Cl3 0.31 -0.56 4.40; F4 2.02 2.30 1.84; Al(s) 0.61 -0.10 -0.03; Al(s) -1.79 1.58 0.02; Al(s) 2.14 2.34 0.14"}}, "notes": ["No barrier was sought between the gas and its adsorbed state."], "run_times": ["a search for a fragment's poses with the learned potential PET-MAD (88 atoms): 348 s on 16 vCPUs (AMD EPYC).", "a search for a step's saddles with the learned potential PET-MAD (88 atoms): 731 s on 16 vCPUs (Intel Xeon).", "rev-vdW-DF2 search for a saddle and its ends in our DFT code, with the learned potential PET-MAD choosing the steps, 2 runs (88 atoms): 478 to 811 s each on 16 vCPUs (Intel Xeon).", "rev-vdW-DF2 relaxation of a slab in our DFT code (84 atoms): 53 s on 16 vCPUs (Intel Xeon).", "rev-vdW-DF2 single point on a slab in our DFT code, with a search for lower electronic states, 3 runs (84 to 88 atoms): 25 to 516 s each on 16 vCPUs (AMD EPYC, Intel Xeon).", "r²SCAN+rVV10 single point on a slab in our DFT code, with a search for lower electronic states, 2 runs (84 to 88 atoms): 214 to 250 s each on 16 vCPUs (Intel Xeon).", "optB88-vdW single point on a slab in our DFT code, with a search for lower electronic states, 2 runs (84 to 88 atoms): 33 to 37 s each on 16 vCPUs (AMD EPYC).", "RPBE single point on a slab in our DFT code, with a search for lower electronic states, 2 runs (84 to 88 atoms): 44 to 58 s each on 16 vCPUs (AMD EPYC, Intel Xeon).", "searches for saddles and their ends with a learned potential, and not DFT (88 atoms): 14 s on one shared H100.", "rev-vdW-DF2 force constants of an adsorbate by finite differences in our DFT code (88 atoms): 222 s on 16 vCPUs (AMD EPYC)."]}